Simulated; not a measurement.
{"title": "Electromigration barriers: the Ni adatom on Ni2Al3(0001)", "crystal": {"formula": "Ni2Al3", "structure": "D513", "space group": "P-3m1 (164)", "r²SCAN conventional cell's edges in Å, and its angles": [4.006, 4.006, 4.866, 90.0, 90.0, 120.0]}, "face": "An ideal cut, bare and relaxed, with no search for a reconstruction or segregation. It has Al outermost. Of this plane's 5 ideal cuts it's the lowest in r²SCAN, at the exact composition. Those cuts are all between whole layers. A face with only part of its top layer wasn't among them, and can be lower.", "method": "Plane-wave PAW DFT, in a periodic slab of 90 atoms, 8.2 Å thick, with its lowest layers held, about 15 Å of vacuum and a dipole correction, at the perfect crystal's lattice at 0 K, with no spin–orbit coupling or zero-point energy. The learned potential PET-MAD proposed the starting structures, and gives none of the values. Structures and vibrations are r²SCAN's, without spin, with 0.25 eV of Gaussian smearing and k-points about 0.26 Å⁻¹ apart. Energies are single points on an interpolated mesh that is twice as fine, extrapolated from 0.15 eV of smearing to none, each with a search for lower electronic and magnetic states at 0.30 Å⁻¹. PBEsol and RPBE take those structures, scaled to their own volumes of the crystal. The smooth cutoff's middle is 480 eV in r²SCAN and 360 eV in the others.", "lab_check": "This method missed its lab check. The main method differed from 11 measured barriers of a metal's own adatom, on faces of Al, Cu, Ir, Rh and W, by 22% on average (9 too high), and gave no value for 1 more. Our limit for passing is 20%. Vacancies, formation energies and compounds' faces are unchecked.", "our_tests": "In r²SCAN, on pure metals, larger slabs moved 47 defects' easiest barriers on average by 5% of their mean size (0.29 eV at most, and 8 by over 10%), their formation energies by 10% (0.22 eV, and 22), and 39 activation energies by 4% (0.28 eV, and 7). Denser k-points moved barriers and activation energies by under 1% on average, and δD's prefactor by up to twofold. Compounds' faces weren't tested so. A search can miss a lower form or route. ", "about": "As this defect travels it carries 1 Ni atom with it. A migration barrier is the highest saddle of the lowest route found on which the defect advances without end, over the lowest form that has the same atoms, which needn't lie on that route. How much it carries depends on its number too, so the activation energy adds its formation energy, with atoms taken from or given to the bulk. That is an effective energy at 300 °C, with the chemical potentials that the bulk's single defects set at the exact composition. δD is its number per area in equilibrium, with its vibrations' entropy, times its diffusion coefficient and an atom's volume, on a terrace with no steps or thermal expansion. Neither δD nor the activation energy is given where it forms for under 0.15 eV in this slab, since a face with so cheap a defect wouldn't stay as it was cut. Rates are from classical harmonic transition-state theory, with the forms in equilibrium with each other, and are poor for barriers under about 0.15 eV. All methods use r²SCAN's vibrations of all the free atoms, in which any mode under 0.9 THz counts as that, but for a saddle's unstable one. Diffusion is that of a walk on the listed hops. A hop with no prefactor of its own takes that of r²SCAN's limiting one, and a form with no vibrations of its own takes the entropy of r²SCAN's lowest. The walk's count of parallel paths can be threefold off. The temperatures stand for a working chip, an accelerated test and the hottest step in making its wiring, at zero pressure. The current's force isn't calculated here. Lengths are in Å, volumes in Å³, charges in e and moments in μB. Directions have three indices. Bader charges are rough, and are left out where the program found their basins unstable.", "search": {"about": "The potential tried the extra atom's hops, alone and in exchange with a neighbour. The defect could have at most two further misplaced atoms or empty sites, within about 5 Å, and no deeper than 1.6 Å. It sought no saddle over 7 eV. r²SCAN screened the likely hops by single points, and refined the lowest routes by climbing-image elastic bands.", "on the potential": {"forms": 3, "elastic bands": 20}, "in r²SCAN": {"single points": 5, "relaxations": 2, "elastic bands": 1}}, "supercell": [[-6.009, 10.4079, 0.0], [-12.018, 0.0, 0.0], [0.0, 0.0, 23.0]], "top layers of the clean face, in r²SCAN": {"Al": {"mean Bader charge": 1.61}, "Ni": {"mean Bader charge": -2.42}}, "forms, with energies over each method's lowest": [{"form": 1, "energy, eV": {"r²SCAN": 0.0, "PBEsol": 0.0, "RPBE": 0.0}, "in r²SCAN": {"parts": [{"part": "Ni adatom", "height over the top": 0.45, "straight beneath": "Al, 2.3 down", "neighbours": {"Al": "1 at 2.29, 3 at 2.38", "Ni": "3 at 2.65"}, "Bader charge": -1.41}], "structure": {"elements, in order": "Al18Ni18Al36Ni19", "positions": [[-10.015, 8.095, 6.5], [-12.018, 6.9386, 8.2115], [-8.012, 4.6257, 6.5], [-10.015, 3.4693, 8.2115], [-6.009, 8.095, 6.5], [-8.012, 6.9386, 8.2115], [-6.009, 1.1564, 6.5], [-8.012, 0.0, 8.2115], [-4.006, 4.6257, 6.5], [-6.009, 3.4693, 8.2115], [-14.021, 8.095, 6.5], [-4.006, 6.9386, 8.2115], [-2.003, 1.1564, 6.5], [-4.006, 0.0, 8.2115], [-12.018, 4.6257, 6.5], [-2.003, 3.4693, 8.2115], [-10.015, 1.1564, 6.5], [0.0, 0.0, 8.2115], [-8.012, 9.2515, 7.5003], [-10.015, 8.095, 8.9226], [-6.009, 5.7822, 7.5003], [-8.012, 4.6257, 8.9226], [-16.024, 9.2515, 7.5003], [-6.009, 8.095, 8.9226], [-4.006, 2.3129, 7.5003], [-6.009, 1.1564, 8.9226], [-14.021, 5.7822, 7.5003], [-4.006, 4.6257, 8.9226], [-12.018, 9.2515, 7.5003], [-14.021, 8.095, 8.9226], [-12.018, 2.3129, 7.5003], [-2.003, 1.1564, 8.9226], [-10.015, 5.7822, 7.5003], [-12.018, 4.6257, 8.9226], [-8.012, 2.3129, 7.5003], [-10.015, 1.1564, 8.9226], [-8.012, 9.2512, 9.8929], [-10.0155, 8.1056, 11.3642], [-12.0168, 6.9374, 13.1245], [-8.0222, 9.256, 14.6868], [-6.0024, 5.786, 9.8943], [-7.9903, 4.6375, 11.3663], [-10.0151, 3.4685, 12.8465], [-5.9963, 5.7902, 14.6879], [-16.0241, 9.2434, 9.8943], [-6.0145, 8.0979, 11.374], [-8.0141, 6.9375, 13.1226], [-16.0245, 9.2359, 14.6881], [-4.006, 2.3127, 9.8929], [-5.9992, 1.1506, 11.3642], [-8.012, 0.0009, 13.1234], [-4.0058, 2.3007, 14.6865], [-14.0277, 5.7859, 9.8941], [-4.0062, 4.6192, 11.3738], [-6.0103, 3.4678, 13.1234], [-14.035, 5.789, 14.6876], [-12.0181, 9.2512, 9.8929], [-14.0158, 8.0977, 11.3737], [-4.0061, 6.9382, 13.1075], [-12.0083, 9.2572, 14.6863], [-12.0162, 2.3137, 9.8954], [-2.0127, 1.1504, 11.364], [-4.0062, -0.0006, 13.1038], [-12.0483, 2.295, 14.7392], [-10.0148, 5.7799, 9.8955], [-12.0394, 4.6378, 11.3658], [-2.0018, 3.4676, 13.1241], [-10.015, 5.8157, 14.7394], [-8.014, 2.3137, 9.8956], [-10.0156, 1.1309, 11.3659], [-0.0008, 0.0013, 13.1235], [-7.9831, 2.295, 14.7394], [-8.0132, 9.2514, 12.3083], [-10.0155, 8.0928, 13.788], [-6.0155, 5.7783, 12.3169], [-8.0331, 4.6129, 13.8106], [-16.0243, 9.2577, 12.3168], [-6.0112, 8.0958, 13.7999], [-4.0058, 2.3115, 12.3079], [-6.0102, 1.1568, 13.7883], [-14.0152, 5.7782, 12.3162], [-4.0064, 4.6233, 13.7999], [-12.0174, 9.2514, 12.3079], [-14.0193, 8.0955, 13.8002], [-12.04, 2.2993, 12.3046], [-2.0022, 1.1564, 13.7877], [-10.015, 5.8067, 12.3049], [-11.9972, 4.6127, 13.81], [-7.99, 2.2994, 12.3051], [-10.0152, 1.18, 13.8103], [2.0027, 3.4687, 15.1406]]}}}, {"form": 2, "energy, eV": {"r²SCAN": 1.35, "PBEsol": 1.34, "RPBE": 1.15}, "in r²SCAN": {"parts": [{"part": "Ni adatom", "height over the top": 1.17, "straight beneath": "Ni, 2.2 down", "neighbours": {"Ni": "1 at 2.21", "Al": "3 at 2.54"}}]}}], "hops, with energies likewise": [{"hop": 1, "from form": 1, "to form": 2, "moves": ["Ni goes 2.42 Å"], "saddle, eV": {"r²SCAN": 1.59, "PBEsol": 1.55, "RPBE": 1.36}, "r²SCAN Vineyard prefactor from form 1, THz": 16.0}], "directions": {"in any direction": {"the hops in one period of r²SCAN's route, each in some orientation and sense": [1, 1], "limiting hop": {"r²SCAN": 1, "PBEsol": 1, "RPBE": 1}, "migration barrier, eV": {"r²SCAN": 1.59, "PBEsol": 1.55, "RPBE": 1.36, "spread": "0.23 eV, or 15% of their mean size"}, "activation energy, with its formation, eV": {"r²SCAN": 2.37, "PBEsol": 2.38, "RPBE": 1.95, "spread": "0.43 eV, or 19% of their mean size"}, "rates": {"r²SCAN unstable mode, i THz": 2.8, "r²SCAN Vineyard prefactor from form 1, in the fixed cell, THz": 16.0, "log10 of the passages over one such saddle each way, per second, over the number of defects in the lowest form": {"100 °C": {"r²SCAN": -8.3, "PBEsol": -7.8, "RPBE": -5.2, "spread": 3.1}, "300 °C": {"r²SCAN": -0.8, "PBEsol": -0.4, "RPBE": 1.2, "spread": 2.0}, "400 °C": {"r²SCAN": 1.3, "PBEsol": 1.6, "RPBE": 3.0, "spread": 1.7}}}, "log10 of the defect's own diffusion coefficient at 300 °C, in cm²/s": {"r²SCAN": -15.9, "PBEsol": -15.5, "RPBE": -13.9}, "log10 of δD, in cm³/s": {"100 °C": {"r²SCAN": -41.6, "PBEsol": -41.6, "RPBE": -35.8, "spread": 5.8}, "300 °C": {"r²SCAN": -30.4, "PBEsol": -30.4, "RPBE": -26.7, "spread": 3.7}, "400 °C": {"r²SCAN": -27.3, "PBEsol": -27.3, "RPBE": -24.1, "spread": 3.2}}, "limiting saddle, in r²SCAN": {"moving atoms": [{"element": "Ni", "off the straight line": 0.19, "neighbours": {"Ni": "1 at 2.24", "Al": "2 at 2.37"}, "Bader charge": -0.89}], "structure": {"elements, in order": "Al18Ni18Al36Ni19", "positions": [[-10.015, 8.095, 6.5], [-12.018, 6.9386, 8.2115], [-8.012, 4.6257, 6.5], [-10.015, 3.4693, 8.2115], [-6.009, 8.095, 6.5], [-8.012, 6.9386, 8.2115], [-6.009, 1.1564, 6.5], [-8.012, 0.0, 8.2115], [-4.006, 4.6257, 6.5], [-6.009, 3.4693, 8.2115], [-14.021, 8.095, 6.5], [-4.006, 6.9386, 8.2115], [-2.003, 1.1564, 6.5], [-4.006, 0.0, 8.2115], [-12.018, 4.6257, 6.5], [-2.003, 3.4693, 8.2115], [-10.015, 1.1564, 6.5], [0.0, 0.0, 8.2115], [-8.012, 9.2514, 7.5003], [-10.015, 8.095, 8.9226], [-6.009, 5.7822, 7.5003], [-8.012, 4.6257, 8.9226], [-16.024, 9.2514, 7.5003], [-6.009, 8.095, 8.9226], [-4.006, 2.3129, 7.5003], [-6.009, 1.1564, 8.9226], [-14.021, 5.7822, 7.5003], [-4.006, 4.6257, 8.9226], [-12.018, 9.2514, 7.5003], [-14.021, 8.095, 8.9226], [-12.018, 2.3129, 7.5003], [-2.003, 1.1564, 8.9226], [-10.015, 5.7822, 7.5003], [-12.018, 4.6257, 8.9226], [-8.012, 2.3129, 7.5003], [-10.015, 1.1564, 8.9226], [-8.0126, 9.253, 9.8931], [-10.0167, 8.0962, 11.3643], [-12.0287, 6.9365, 13.0878], [-8.0155, 9.2448, 14.6856], [-6.0118, 5.7805, 9.8943], [-8.027, 4.6171, 11.352], [-9.9978, 3.4792, 13.2291], [-5.9971, 5.789, 14.7018], [-16.0254, 9.257, 9.8937], [-6.0095, 8.0945, 11.3658], [-8.0171, 6.9527, 13.0806], [-16.0263, 9.2434, 14.6833], [-4.005, 2.3116, 9.8931], [-6.0088, 1.1544, 11.3643], [-8.0191, -0.0082, 13.0877], [-4.0135, 2.3131, 14.6856], [-14.0168, 5.7782, 9.8937], [-4.0067, 4.6255, 11.3658], [-5.9993, 3.4578, 13.0806], [-14.0291, 5.7841, 14.6833], [-12.0207, 9.2498, 9.8915], [-14.0262, 8.092, 11.3644], [-4.0116, 6.9354, 13.1036], [-12.0294, 9.2448, 14.6785], [-12.0183, 2.3127, 9.8965], [-1.9973, 1.1597, 11.3713], [-4.0106, -0.0027, 13.1105], [-12.0436, 2.2981, 14.6987], [-10.0166, 5.7824, 9.8994], [-12.0075, 4.6132, 11.3746], [-2.0083, 3.4666, 13.111], [-10.1011, 5.8542, 14.7386], [-8.0125, 2.3113, 9.8994], [-10.0205, 1.1718, 11.3746], [-0.005, -0.0033, 13.111], [-7.9926, 2.2023, 14.7386], [-8.0149, 9.2576, 12.3055], [-10.0218, 8.0985, 13.7837], [-6.0128, 5.78, 12.3077], [-7.95, 4.6615, 13.7515], [-16.03, 9.2474, 12.3029], [-6.0141, 8.0902, 13.7928], [-4.0021, 2.3073, 12.3055], [-6.0094, 1.1488, 13.7837], [-14.0274, 5.779, 12.3029], [-4.0127, 4.6237, 13.7928], [-12.0219, 9.2492, 12.3016], [-14.0271, 8.0915, 13.7892], [-12.0112, 2.3168, 12.3218], [-2.0128, 1.1508, 13.7993], [-10.0176, 5.7769, 12.3333], [-12.0352, 4.6212, 13.792], [-8.0178, 2.3132, 12.3333], [-10.0275, 1.1438, 13.792], [3.2488, 4.1886, 15.7823]]}}}}, "for reference, copper's adatom on (111), calculated alike": {"migration barrier, eV": {"r²SCAN": 0.05, "PBEsol": 0.05, "RPBE": 0.05}, "activation energy, with its formation, eV": {"r²SCAN": 0.94, "PBEsol": 0.99, "RPBE": 0.75}}, "doubts": ["Some of these results are doubtful; see the notes after them."], "notes_on_the_results": {"doubts": ["In r²SCAN the Al adatom on (0001) forms for under 0.15 eV, so in equilibrium this face wouldn't stay as it was cut."]}, "run_times": ["r²SCAN relaxation of the crystal, and its stresses in each functional, in the DFT code (5 atoms): 54 s on 16 vCPUs (AMD EPYC).", "r²SCAN relaxation of the clean face in the DFT code (10 atoms): 13 s on 16 vCPUs (AMD EPYC).", "r²SCAN relaxation, 3 runs (90 to 91 atoms): 17 to 46 s each on 16 vCPUs (AMD EPYC, Intel Xeon).", "r²SCAN single point, with a search for lower electronic states, in the DFT code, 4 runs (90 to 91 atoms): 374 to 608 s each on 16 vCPUs (AMD EPYC, Intel Xeon, Intel Xeon 6975P-C).", "PBEsol single point, with a search for lower electronic states, in the DFT code, 4 runs (90 to 91 atoms): 84 to 145 s each on 16 vCPUs (AMD EPYC, AMD EPYC 9R45, Intel Xeon 6975P-C).", "RPBE single point, with a search for lower electronic states, in the DFT code, 4 runs (90 to 91 atoms): 126 to 199 s each on 16 vCPUs (Intel Xeon, Intel Xeon 6975P-C).", "r²SCAN vibrations in the DFT code (90 atoms): 378 s on 16 vCPUs (Intel Xeon).", "search for forms and paths on a learned potential (91 atoms): 491 s on 16 vCPUs (AMD EPYC).", "r²SCAN single points on proposed structures in the DFT code (91 atoms): 156 s on 16 vCPUs (Intel Xeon).", "r²SCAN climbing-image elastic band in the DFT code (91 atoms): 412 s on 16 vCPUs (Intel Xeon).", "r²SCAN vibrations, for some of the atoms, in the DFT code, 5 runs (91 atoms): 1,377 to 3,315 s each on 16 vCPUs (AMD EPYC, Intel Xeon, Intel Xeon 6975P-C)."]}